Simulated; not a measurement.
{"formula": "MgCd2ZnSe4", "space_group": "I-4", "property": "surface energy and band edges", "of": {"face": "(1 0 2)", "terminations": ["Se, with MgCd2ZnSe3 at 0.13 Å beneath it as cut", "MgCd2ZnSe3, with Se at 0.13 Å beneath it as cut"]}, "method": {"name": "r²SCAN+rVV10 on a slab, with HSE06 for the band edges that are marked so", "program": "dft", "known_error": "In our tests on ten faces, ionisation energies were on average 0.4 eV off in HSE06 and 0.8 in r²SCAN, and up to 1.1 and 1.7 too low (MgO), and seven faces' affinities 0.3 and 0.4 eV off on average, and up to 0.9 and 1.2; the surface energy is untested."}, "notes": ["Those differ slightly, which adds to the error of any difference between the runs, and can by itself fail a check.", "The cut breaks 4.0 Cd–Se (2.64 to 2.65 Å), 2.0 Mg–Se (2.56 Å) and 2.0 Zn–Se (2.45 Å) bonds per nm², for the two new faces together.", "The slab's two sides differ, so its energy and stress are their means, and any pair of numbers is in the order of the terminations.", "The slab is bare and stoichiometric. A learned potential (PET-OMat) chose its cut and starting positions, from which r²SCAN+rVV10 relaxed it, with its middle held. A reconstruction may have been missed.", "The remaining notes are on the crystal's structure and ground state.", "The gap in r²SCAN+rVV10 is typically 20 to 30% too narrow, by our tests."], "values": {"mean_surface_energy_J_per_m2": 0.53, "ionisation_energy_eV": [6.15, 6.16], "electron_affinity_eV": [4.43, 4.44], "ionisation_energy_hse06_eV": [6.45, 6.46], "electron_affinity_hse06_eV": [4.23, 4.23], "mean_tensile_surface_stress_averaged_over_directions_N_per_m": 0.2, "outer_atoms_move_out_from_slab_middle_A": [{"Se": 0.17}, {"Se": 0.17, "Mg": -0.45, "Cd": -0.49, "Zn": -0.51}]}, "structure": {"cell": {"a": 5.946, "c": 11.843}, "sites": [["Mg", "2a", 0, 0, 0], ["Cd", "2b", 0, 0, 0.5], ["Cd", "2c", 0, 0.5, 0.25], ["Zn", "2d", 0, 0.5, 0.75], ["Se", "8g", 0.2299, 0.2579, 0.8716]], "relaxed_in": "r²SCAN+rVV10", "starting_structure": "a calculated one from the Open Quantum Materials Database", "slab": {"atoms": 64, "thickness_A": 16.8, "surface_cell": {"a": 5.95, "b": 16.78, "gamma": 90.0}}}, "ground_state": {"method": "r²SCAN+rVV10", "program": "dft", "energy_above_hull_meV_per_atom": 12, "magnetic_order": "none"}, "run_times": {"this_property": ["The learned potential PET-OMat, first guess at the structure, which DFT may not use (8 atoms): 8 s on 4 vCPUs (Intel Xeon).", "The learned potential PET-OMat, screening and relaxations of candidate slabs, 3 runs (at most 128 atoms): from 49 s (1 face) to 4.3 min (14 faces) on 16 vCPUs, summing to 6.5 min.", "r²SCAN+rVV10 single point, 13 runs: from 19 s (40 atoms, 3 k-points, cell with vacuum) to 6.6 min (64 atoms, 49 k-points, cell with vacuum) on 16 vCPUs, summing to 18 min.", "r²SCAN+rVV10 single point, 7 runs: from 7 s (8 atoms, 54 k-points) to 85 s (16 atoms, 45 k-points) on 4 vCPUs, summing to 4.6 min.", "r²SCAN+rVV10 relaxation in a fixed cell, 5 runs (cell with vacuum): from 18 s (24 atoms, 9 k-points, 5 steps) to 77 s (64 atoms, 3 k-points, 4 steps) on 16 vCPUs (AMD EPYC), summing to 3.5 min.", "r²SCAN+rVV10 relaxation in a fixed cell (40 atoms, 3 k-points, cell with vacuum, 4 steps): 72 s on 4 vCPUs (Intel Xeon 6975P-C).", "r²SCAN+rVV10 single point with band energies, 3 runs (cell with vacuum): from 61 s (32 atoms, 16 k-points, bands at 38 k-points) to 3.8 min (64 atoms, 8 k-points, bands at 22 k-points) on 16 vCPUs (AMD EPYC), summing to 6.0 min.", "r²SCAN+rVV10 single point with band energies, 2 runs (8 atoms, bands at 1 k-point): 7 s (32 k-points) and 9 s (4×4×4 k-mesh) on 4 vCPUs (AMD EPYC).", "HSE06 single point (8 atoms, 4×4×4 k-mesh): 19 s on 16 vCPUs (AMD EPYC).", "HSE06 single point, 4 runs (cell with vacuum): from 7.2 min (24 atoms, 9 k-points) to 1.7 h (48 atoms, 4 k-points) on 16 vCPUs, summing to 2.5 h.", "r²SCAN+rVV10 relaxation in a fixed cell, 2 runs (cell with vacuum): 4.2 min (48 atoms, 4 k-points, 4 steps) and 27 min (64 atoms, 9 k-points, 6 steps) on 16 vCPUs (AMD EPYC).", "r²SCAN+rVV10 single point, 3 runs (cell with vacuum): from 63 s (48 atoms, 4 k-points) to 8.1 min (64 atoms, 16 k-points) on 16 vCPUs (AMD EPYC), summing to 14 min.", "r²SCAN+rVV10 single point with band energies (64 atoms, 16 k-points, bands at 20 k-points, cell with vacuum): 20 min on 16 vCPUs (AMD EPYC).", "Together these used 67 vCPU-hours.", "These runs were for 4 cuts of its faces together."]}}